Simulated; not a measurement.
{"formula": "SiO2", "space_group": "C2/c", "property": "point defect", "of": {"defect": "Al on Si's site", "site": ["Si", "8f", 0.1666, 0.2518, 0.1533]}, "method": {"name": "DD-RSH-CAM supercell at one k-point, with the atoms held where r²SCAN left them after a search in PBEsol, and corrected for its size", "program": "VASP 6.6.1, with our DFT code for the band gap and the permittivities, and pydefect 0.10.1 for the correction", "known_error": "Four deep acceptors' levels were 0.4 to 1.2 eV deeper than measured."}, "notes": ["Charges from +1 to −1 were calculated, in a supercell of 72 atoms whose images lie 9.7 Å apart. There, at one mean-value k-point, away from Γ, VASP relaxed eleven defect structures with PBEsol, and then, with r²SCAN, the best at each charge that the defect held. A relaxation stops, often at its first step in the second functional, once it is predicted to gain under 4 meV more in the first or 8 meV in the second, and that gain is counted. One that runs out of steps may have up to 50 meV left. The size correction (after Kumagai and Oba) uses a static permittivity of 4.2 to 4.6 by axis. Of two sites it is on the one that is lowest at a charge of −1, by 0.01 eV in PBEsol. Its other charges were started only there, and on another site its levels may differ.", "Only the nearest neighbours are listed, so longer bonds may be left out.", "In our tests on nine oxides of Zn, Cd or main-group metals, DD-RSH-CAM's gap was always wider than the measured one, by 0.7 eV on average. So this gap may be too wide, and levels may lie nearer one edge or both than is given.", "The remaining notes are on the crystal's structure and ground state.", "The gap in r²SCAN is typically 20 to 30% too narrow, by our tests."], "caution": "Some of these results are doubtful; see the notes after them.", "values": {"host_band_gap_eV": 10.88, "stable_charges": [0, -1], "further_charges_may_be_stable": true, "transition_levels": [{"charges": "0/-1", "above_valence_band_eV": 3.63, "below_conduction_band_eV": 7.25}]}, "structure": {"cell": {"a": 13.786, "b": 4.867, "c": 8.708, "beta": 128.84}, "sites": [["Si", "4e", 0, 0.0317, 0.25], ["Si", "8f", 0.1666, 0.2518, 0.1533], ["O", "8f", 0.0638, 0.2249, 0.1853], ["O", "8f", 0.1059, 0.1607, 0.9315], ["O", "8f", 0.2121, 0.4331, 0.6867]], "relaxed_in": "r²SCAN", "starting_structure": "a measured one from the Crystallography Open Database"}, "ground_state": {"method": "r²SCAN", "program": "our DFT code", "energy_above_hull_meV_per_atom": 0, "magnetic_order": "none"}, "notes_on_the_results": {"notes": ["VASP then ran DD-RSH-CAM on three of the defect's structures and on the perfect cell, with the atoms held. Those are the states that were stable in r²SCAN or might become so, and the hybrid hasn't tested any other charge. The valence-band top is the perfect cell's highest level, moved by r²SCAN's step from its k-point to the true top, and the gap of 10.9 eV is DD-RSH-CAM's by our DFT code. DD-RSH-CAM's share of exact exchange falls from 100% at short range to 42% at long range, which is the inverse of the crystal's electronic permittivity, and is half way between at 0.3 Å.", "As the Fermi level rises through the gap, the defect's charge goes from 0 to −1. (0/−1) lies 3.63 eV above the valence-band top and 7.25 eV below the conduction-band bottom. No positive state was found to be stable in the gap (but no starting structure put a second hole into the first one's distortion).", "Counting from the valence-band top, the study from r²SCAN's energies, in HSE06's gap of 7.8 eV, has (0/−1) at 2.55 eV. That puts (0/−1) 5.23 eV below HSE06's conduction-band bottom. That study's energy at a charge of 0 isn't plain r²SCAN's, whose self-interaction tends to spread a carrier. The trapped hole's energy is taken from its orbital, as calculated in the same structure without that carrier.", "At a charge of −1, it has 4 O at 1.73 Å, where Si had 4 O at 1.61 Å. At a charge of 0, with one unpaired electron and 88% of the atoms' spin on one O, it has 4 O at 1.69 to 1.87 Å, where Si had 4 O at 1.61 Å.", "At a charge of 0, DD-RSH-CAM leaves a force of 1.1 eV/Å, net of any in the perfect cell, on an atom, so that state might gain up to some tenths of an eV by relaxing. With self-interaction taken out, the study in r²SCAN traps a hole 2.55 eV from the valence-band top, at a charge of 0. Methods can differ by half an eV or more on such a carrier, even on one structure.", "Another form of this crystal is 2 meV per atom lower, so this one may be unstable to a distortion that this supercell can't hold."]}, "run_times": {"this_property": ["Our DFT code, r²SCAN DFPT permittivity and Born charges with their ground state (18 atoms, 45 k-points, further k-points of its own for the field's response): 10 s on 16 vCPUs (AMD EPYC).", "Our DFT code, RPA@r²SCAN dielectric matrix at one q-point with its ground state (18 atoms, 3 k-points, 949 empty bands, 150 eV screening cutoff): 20 s on 16 vCPUs (AMD EPYC).", "Our DFT code, DD-RSH-CAM single point (18 atoms, 30 k-points): 44 s on 16 vCPUs (AMD EPYC).", "Our DFT code, DD-RSH-CAM's screened stand-in single point with band energies (18 atoms, 30 k-points, bands at 1 k-point): 47 s on 16 vCPUs (AMD EPYC).", "Our DFT code, r²SCAN single point (18 atoms, 45 k-points): 8 s on 4 vCPUs (AMD EPYC).", "Our DFT code, HSE06 single point with band energies (18 atoms, 30 k-points, bands at 1 k-point): 49 s on 16 vCPUs (AMD EPYC).", "Our DFT code, r²SCAN single point with band energies (18 atoms, 108 k-points, bands at 4 k-points): 11 s on 4 vCPUs (AMD EPYC).", "Our DFT code, r²SCAN DFPT Γ-point phonons, permittivity and Born charges with their ground state (18 atoms, 45 k-points, further k-points of its own for the field's response): 22 s on 16 vCPUs (AMD EPYC).", "pydefect, finite-size charge corrections, 21 runs: 2 to 4 s each on 4 vCPUs (Intel Xeon), summing to 56 s.", "Its runs, timed or not, include those on the perfect crystal, and the semilocal search for the defect's structures."]}}